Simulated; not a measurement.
{"formula": "ZrCo2SiC", "space_group": "Cmcm", "property": "magnetic ground state among collinear orders", "method": {"name": "r²SCAN", "program": "dft", "known_error": "On metals of V to Ni other than oxides and halides in our tests, it told rightly whether a magnet has a net moment or is an antiferromagnet in 82 of 96, made strong magnets' net moments 14% too large on average, and gave moments to 13 of 22 that have no magnetic order. Its competing phases and elements may have used any of our builds. Put on one zero, their energies agreed within 0.13 meV per atom in nine of ten, but about one magnetic run in fifty ended in another state."}, "notes": ["The moments are spins alone, and a site's is that within a sphere whose radius is about 0.4 of its atom's shortest bond.", "r²SCAN puts the magnetic metals Cr, Fe and Co too low in energy beside many of their compounds, so one that has been made can seem unstable, most of all where that element is among its competing phases.", "Plain r²SCAN's moments in the antiferromagnetic metals that we tested were about right where the measured ones are large, but 1 to 2 μB too high where those are about 2 μB or less. Plain r²SCAN also gives moments, small or large, to many metals that have no magnetic order."], "caution": "Some of these results are doubtful; see the notes after them.", "structure": {"cell": {"a": 3.506, "b": 10.456, "c": 6.558}, "sites": [["Zr", "4c", 0, 0.4591, 0.25], ["Co", "8f", 0, 0.1656, 0.0583], ["Si", "4c", 0, 0.7343, 0.25], ["C", "4a", 0, 0, 0]], "relaxed_in": "r²SCAN", "starting_structure": "a calculated one, made by putting other elements into a structure from the Materials Project or the Crystallography Open Database and relaxing it with the learned potential PET-OMat"}, "values": {"magnetic_order": "antiferromagnetic", "kind_of_order_is_decided_in_this_method": true, "net_moment_μB_per_formula_unit": 0.0, "site_moments_μB": {"Zr": [0.14, -0.14], "Co": [0.67, -0.67]}, "list_of_orders": [{"order": "the ground state's order (spins opposed in none of the Co–Co pairs at 2.55 Å, none at 2.59 Å and all at 3.55 Å)", "energy_meV_per_magnetic_atom": -21}, {"order": "parallel spins", "energy_meV_per_magnetic_atom": 0}, {"order": "spins opposed in none of the Co–Co pairs at 2.55 Å, half at 2.59 Å and all at 3.55 Å (0.5 μB on Co)", "energy_meV_per_magnetic_atom": 16.1}, {"order": "spins opposed in all of the Co–Co pairs at 2.55 Å, none at 2.59 Å and all at 3.55 Å", "energy_meV_per_magnetic_atom": 17.7}]}, "ground_state": {"method": "r²SCAN", "program": "dft", "energy_above_hull_meV_per_atom": 46}, "notes_on_the_results": {"notes": ["By their coarse meshes of k-points, the list's energies can be several meV off.", "Spins are parallel out to 3.51 Å, and opposed in all of the Co–Co pairs at 3.55 Å and in none at 4.04 Å. The spins form (010) layers 1.8 to 3.5 Å apart, two up and two down.", "This is the lowest state found from 14 collinear starts. The list's distances and energies, per Co, are from rougher runs with fewer k-points, on the structure relaxed from parallel spins. With the two compared states relaxed and with the full k-points, this state lies 24 meV per Co below parallel spins. The list leaves out further states, from +19.3 up."]}}